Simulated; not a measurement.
{"film": "amorphous In–Zn oxide (In:Zn = 1:3)", "defect": "one added H", "method": "Plane-wave PAW DFT in VASP 6.6.1, with the potentials In_d, Ga_d_GW, Zn, O and H, at 450 eV, in a periodic amorphous cell of about 72 metal atoms, made self-consistent at the one k-point (¼, ¼, ¼). Each run begins with a rough one in PBEsol, which in a charged cell gives a BRMIX warning, as it starts from neutral atoms. Every run is a single point at a structure that r²SCAN relaxed in our DFT code, in a cell that a learned potential had quenched. A defect's structure is a minimum from a search about one site. It needn't be the lowest there, nor its charge the stable one. The cell has one defect for about 100 O, and a uniform background cancels any charge. Its O are matched to the perfect film's by the least movement, which also names any vacant site, and a distance from the defect is from the nearest of that site and its H. r²SCAN and LAK are meta-GGAs, and HSE06 is a screened hybrid. A hyperfine coupling, as ESR or ENDOR sees it, is between the cell's one unpaired electron and a nucleus, with the atoms at rest, scalar relativity and no spin–orbit coupling. It has an isotropic (Fermi contact) part and a dipolar one, and its principal values include both. The core's polarisation is included for O, and left out for the metals. The nuclear g-factors are 5.586 for ¹H, −0.758 for ¹⁷O, 1.231 for ¹¹⁵In, 1.344 for ⁶⁹Ga and 0.350 for ⁶⁷Zn, from PySCF's table. An atom's spin is that within its own sphere, so the atoms' spins add up to less than one, and H's small sphere holds only about 37% of a neutral H atom's. The spread is the share of the atoms over which the spin lies, by the participation ratio of their spins' sizes. The pattern's standard deviation is that in field of all the ESR lines together, resolved splittings included, from the couplings of all the cell's In, Ga and H, taken as those isotopes, over all directions, at a g of 2 and in a much greater field. It isn't one line's width, and where one nucleus gives most of it, ESR may see separate lines. In, Ga and Zn count as bonded to O within 2.65, 2.35 and 2.5 Å, and to H within 2.45, 2.2 and 2.25, and H to O within 1.3.", "film's_making": "The film is modelled by 7 cubic, periodic and stoichiometric cells of 153 atoms, with no surface and no hydrogen of their own. A learned potential cooled each from a melt, at 30 K/ps from 1,900 to 700 K, at no pressure. Most compositions were cooled more slowly, but those like this one then tend to crystallise. 3 more of this film's cells were dropped for beginning to crystallise. r²SCAN relaxed the cells to zero pressure, though a cube keeps a shear stress of about 1 GPa, and aged them: it put a vacancy (neutral, and +2) or a proton at each O, or a hydride beside each metal atom, relaxed, undid that and relaxed again, and kept any form that was over 0.04 eV lower with no O–O or metal–metal bond. A wider search can still find lower ones. A sputtered or ALD film isn't made so, and its structure may differ.", "known_errors": "Such a form is almost never the stable one, and many sites have none. Of about 2,100, 99% lay over the mean of the two neighbouring charges in HSE06, and a neutral H atom by 1.7 to 3.2 eV. In eight small radicals in r²SCAN, each element's largest principal values were on average within 3% of those of PySCF with all electrons. In another, whose spin lies in a p orbital of O, r²SCAN's isotropic part there was 50% too large, and HSE06's 4%. At a Zn with spin in its d shell, the core's term that is left out can exceed the isotropic coupling. In six defects' cells in r²SCAN, four k-points moved the largest isotropic coupling by at most 3%, though in three the gap closed, so a larger cell, which wasn't tried, might not hold the electron so. LAK's and HSE06's values are at r²SCAN's structure, and would differ at their own. No second code has repeated a film.", "lab_check": "Against the largest principal values at ten nuclei, of interstitial Zn in ZnSe, H in CaF₂, muonium in MgO and the radicals ZnH, GaO and InO, HSE06's median miss was 5%, with eight within 30%, which passes our bars of 15% and three quarters. r²SCAN's was 5%, and LAK's 6%. But the only Ga and In among them, in GaO and InO, were 46 and 68% too small in HSE06, 30 and 44% in r²SCAN, and 10 and 12% in LAK. We found no measured coupling of a vacancy, or in a film.", "series": "Hyperfine couplings: added H atoms in amorphous In–Zn oxide (In:Zn = 1:3)", "cell": {"name": "cell 1, site 94", "atoms_with_no_defect": "In18 Zn54 O81", "side_Å": 12.35, "film's_density_g/cm³": 6.03}, "charge": "0", "hydrogen_is": "H on metal", "about_this_form": ["This form is a minimum in r²SCAN, but not in HSE06. Relaxing it in HSE06 in our DFT code led to another structure, with a move of 1.3 Å and a formation energy about 2.8 eV lower, whose highest electron lies in the conduction band. All values here, HSE06's included, are at r²SCAN's structure."], "electrons": "one fewer than O²⁻, OH⁻, H⁻ and H₂ need, as with a neutral H atom or a hole on O", "energy_over_the_mean_of_the_two_neighbouring_charges'_forms_(at_−1,_the_one_that_was_searched_as_H⁻_on_metal)_in_HSE06_in_dft,_which_is_positive_if_this_form_is_never_the_stable_one_eV": 2.37, "spin's_spread": {"r²SCAN": 0.058, "LAK": 0.058, "HSE06": 0.045}, "atom_with_the_most_spin_in_its_sphere": {"r²SCAN": "H 153", "LAK": "H 153", "HSE06": "H 153"}, "nuclei,_which_are_any_H_and_the_atoms_with_the_most_spin_or_contact_density": [{"nucleus": "¹H of atom 153", "neighbours_(and_how_many_O_each_metal_has)": "Zn at 1.76 Å (4 O), Zn at 1.80 Å (4 O); nearest O at 2.29 and 2.41 Å", "spin_in_s,_p_and_d": {"r²SCAN": "0.176 0.000 0.000", "LAK": "0.174 0.000 0.000", "HSE06": "0.212 0.000 0.000"}, "isotropic_coupling_MHz": {"HSE06": 808}, "principal_values_MHz": {"HSE06": [804, 807, 813]}}, {"nucleus": "¹⁷O of atom 124", "neighbours_(and_how_many_O_each_metal_has)": "Zn at 1.97 Å (4 O), Zn at 1.99 Å (4 O), Zn at 2.00 Å (4 O), Zn at 2.17 Å (5 O)", "from_the_defect_Å": 2.41, "in_the_perfect_film": "Zn at 1.92 Å (4 O), Zn at 1.93 Å (4 O), Zn at 1.96 Å (4 O), Zn at 2.02 Å (5 O)", "moved_from_there_Å": 1.06, "spin_in_s,_p_and_d": {"r²SCAN": "0.004 0.151 0.000", "LAK": "0.004 0.160 0.000", "HSE06": "0.005 0.172 0.000"}, "isotropic_coupling_MHz": {"HSE06": -25.9}, "principal_values_MHz": {"HSE06": [6.5, 6.9, -91.1]}}, {"nucleus": "¹⁷O of atom 142", "neighbours_(and_how_many_O_each_metal_has)": "Zn at 1.92 Å (4 O), Zn at 2.02 Å (4 O), Zn at 2.04 Å (4 O), In at 2.16 Å (5 O)", "from_the_defect_Å": 2.46, "in_the_perfect_film": "Zn at 1.91 Å (4 O), Zn at 2.06 Å (5 O), Zn at 2.08 Å (4 O), In at 2.15 Å (5 O)", "moved_from_there_Å": 0.07, "spin_in_s,_p_and_d": {"r²SCAN": "0.003 0.090 0.000", "LAK": "0.003 0.091 0.000", "HSE06": "0.004 0.094 0.000"}, "isotropic_coupling_MHz": {"HSE06": -22.8}, "principal_values_MHz": {"HSE06": [-4.4, -4.7, -59.3]}}, {"nucleus": "⁶⁷Zn of atom 46", "neighbours": "O at 1.97, 1.98, 1.99 and 2.04 Å; H at 1.76 Å; nearest metal Zn at 2.77 Å", "from_the_defect_Å": 1.76, "in_the_perfect_film": "O at 1.93, 1.96, 2.00 and 2.08 Å; nearest metal Zn at 2.84 Å", "moved_from_there_Å": 0.14, "spin_in_s,_p_and_d": {"r²SCAN": "-0.012 -0.006 0.080", "LAK": "-0.012 -0.009 0.086", "HSE06": "-0.013 -0.005 0.071"}, "isotropic_coupling_MHz": {"HSE06": -59.1}, "principal_values_MHz": {"HSE06": [-42.9, -60.8, -73.5]}}, {"nucleus": "⁶⁷Zn of atom 42", "neighbours": "O at 2.01, 2.02, 2.02 and 2.11 Å; H at 1.80 Å; nearest metal Zn at 2.77 Å", "from_the_defect_Å": 1.8, "in_the_perfect_film": "O at 2.00, 2.02, 2.06, 2.07 and 2.17 Å; nearest metal Zn at 2.76 Å", "moved_from_there_Å": 0.15, "spin_in_s,_p_and_d": {"r²SCAN": "-0.003 0.013 0.043", "LAK": "-0.003 0.012 0.044", "HSE06": "-0.003 0.016 0.038"}, "isotropic_coupling_MHz": {"HSE06": -16.5}, "principal_values_MHz": {"HSE06": [-2.3, -19.9, -27.3]}}, {"nucleus": "⁶⁷Zn of atom 62", "neighbours": "O at 1.92, 1.97, 1.97 and 2.09 Å; nearest metal Zn at 2.89 Å", "from_the_defect_Å": 2.38, "in_the_perfect_film": "O at 1.92, 1.92, 1.97 and 2.05 Å; nearest metal Zn at 2.95 Å", "moved_from_there_Å": 0.2, "spin_in_s,_p_and_d": {"r²SCAN": "-0.003 -0.003 0.003", "LAK": "-0.003 -0.003 0.002", "HSE06": "-0.003 -0.004 0.002"}, "isotropic_coupling_MHz": {"HSE06": -13.1}, "principal_values_MHz": {"HSE06": [-12.6, -12.8, -13.7]}}, {"nucleus": "¹¹⁵In of atom 14", "neighbours": "O at 2.11, 2.15, 2.16, 2.16 and 2.26 Å; nearest metal Zn at 3.06 Å", "from_the_defect_Å": 4.22, "in_the_perfect_film": "O at 2.13, 2.15, 2.17, 2.18 and 2.22 Å; nearest metal Zn at 3.05 Å", "moved_from_there_Å": 0.06, "spin_in_s,_p_and_d": {"r²SCAN": "-0.002 0.000 0.001", "LAK": "-0.002 0.000 0.001", "HSE06": "-0.002 0.000 0.001"}, "isotropic_coupling_MHz": {"HSE06": -51.2}, "principal_values_MHz": {"HSE06": [-48.1, -52.6, -52.9]}}], "ESR_pattern's_standard_deviation_mT": {"whole": {"r²SCAN": 13.5, "LAK": 13.1, "HSE06": 15.4}, "without_the_nucleus_that_adds_most": {"r²SCAN": 5.7, "LAK": 5.3, "HSE06": 5.5}}, "run_times": ["r²SCAN single point with spin, and hyperfine couplings, in VASP (154 atoms): 1,182 s on 16 vCPUs (AMD EPYC).", "LAK single point with spin, and hyperfine couplings, in VASP (154 atoms): 1,620 s on 16 vCPUs (Intel Xeon).", "HSE06 single point with spin, and hyperfine couplings, in VASP (154 atoms): 4,065 s on 32 vCPUs (Intel Xeon)."]}